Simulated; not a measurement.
{"formula": "MnFeAl", "space_group": "P4/nmm", "property": "relaxed structure and formation energy", "method": {"name": "r²SCAN", "program": "dft", "known_error": "On magnetic metals in our tests, it missed measured formation enthalpies by 0.08 eV per atom and volumes by 2% on average. Its competing phases and elements may have used one too. Put on one zero, their energies agreed within 0.13 meV per atom in nine of ten, but about one magnetic run in fifty ended in another state."}, "notes": ["A learned potential took the relaxation's first steps, and DFT finished it. No distortion of lower symmetry was looked for, except any that an order of spins or orbitals brings, so the crystal may be unstable against one.", "The hull is built from a list of measured and predicted phases of these elements, in the same method. Most of those were relaxed by a learned potential and then loosely by DFT, which in a few left the potential's cell as it was.", "In our tests the cohesive energies of 22 transition metals missed by 0.4 eV per atom on average, and a compound carries its elements' errors in proportion.", "The states at the Fermi level are averaged over about 0.1 eV.", "The formation energy is relative to antiferromagnetic δ-Mn (lower in r²SCAN than its usual form), ferromagnetic bcc Fe and fcc Al.", "Our list of phases has no other structure of this formula, so none was compared.", "r²SCAN puts the magnetic metals Cr, Fe and Co too low in energy beside many of their compounds, so one that has been made can seem unstable, most of all where that element is among its competing phases. In our tests, the formation energies of CoSb, Co₂P, Zr₂Co, HfCo₂, FeGe, FeSi and Cr₃Si lay about 0.1 to 0.2 eV per atom above measured ones, but those of Pt's alloys with Cr or Fe (CrPt₃, FePt, FePt₃ and Fe₃Pt) lay about as far below.", "r²SCAN can give a metal moments that are too large, or that the real one lacks, and can choose the wrong order.", "r²SCAN's large moments on Mn made several metals' volumes over 5% too large in our tests."], "values": {"formation_energy_eV_per_atom": -0.188, "energy_above_hull_meV_per_atom": 45, "cohesive_energy_eV_per_atom": 4.02, "band_gap_eV": 0.0, "states_at_fermi_level_per_eV_per_atom": 0.51, "unenhanced_sommerfeld_coefficient_mJ_per_K2_per_mol_of_atoms": 1.19, "density_g_per_cm3": 5.7, "volume_Å3_per_atom": 13.39, "magnetic_order": "antiferromagnetic", "kind_of_order_is_decided_in_this_method": true, "net_moment_μB_per_formula_unit": 0.0, "dimensions_of_bonding": 3, "is_polar": false, "nearest_neighbours_Å": {"Fe–Fe": 2.45, "Fe–Al": 2.56, "Mn–Mn": 2.61}, "neighbours": {"Mn": "8 Mn (4 at 2.61 and 4 at 3.01 Å), 4 Al at 2.69 Å and 1 Fe at 3.08 Å", "Fe": "4 Fe at 2.45 Å, 5 Al (4 at 2.56 and 1 at 2.65 Å) and 1 Mn at 3.08 Å [4 more Fe at 3.01 Å]", "Al": "5 Fe (4 at 2.56 and 1 at 2.65 Å), 4 Mn at 2.69 Å and 4 Al at 3.01 Å"}, "lowest_mixture_of_other_formulas": [{"formula": "Fe3Al", "space_group": "R-3m", "share_of_atoms": 0.444, "formation_energy_eV_per_atom": -0.188, "structure_is_from": "our own calculations"}, {"formula": "MnAl", "space_group": "P4/mmm", "share_of_atoms": 0.333, "formation_energy_eV_per_atom": -0.324, "structure_is_from": "the Materials Project"}, {"formula": "Mn3Al", "space_group": "I4/mmm", "share_of_atoms": 0.222, "formation_energy_eV_per_atom": -0.186, "structure_is_from": "our own calculations"}], "energy_above_that_mixture_meV_per_atom": 45}, "structure": {"origin_choice": 2, "cell": {"a": 3.005, "c": 8.894}, "sites": [["Mn", "2c", 0.25, 0.25, 0.0848], ["Fe", "2c", 0.25, 0.25, 0.4309], ["Al", "2c", 0.25, 0.25, 0.7292]], "relaxed_in": "r²SCAN", "before_relaxation": {"source": "a calculated one from the Alexandria database", "space_group": "P4/nmm", "origin_choice": 2, "cell": {"a": 2.846, "c": 8.759}, "sites": [["Mn", "2c", 0.25, 0.25, 0.0703], ["Fe", "2c", 0.25, 0.25, 0.4257], ["Al", "2c", 0.25, 0.25, 0.7469]]}}, "notes_on_the_results": {"notes": ["The relaxed crystal is itself among the listed phases, one from Alexandria."]}, "run_times": {"relaxation_and_ground_state": ["The learned potential PET-OMat, first guess at the structure, which DFT may not use (6 atoms): 9 s on 4 vCPUs (Intel Xeon).", "r²SCAN single point, 35 runs: from 5 s (6 atoms, 588 k-points, light settings) to 54 s (6 atoms, 1,024 k-points, spin-polarised) on 4 vCPUs, summing to 8.5 min.", "r²SCAN single point, 6 runs (12 atoms, spin-polarised): from 5 s (294 k-points, light settings) to 9 s (400 k-points, light settings) on 16 vCPUs, summing to 43 s.", "r²SCAN relaxation, 7 runs (spin-polarised): from 13 s to 39 s (both of those: 6 atoms, 486 k-points, 7 steps) on 4 vCPUs, summing to 2.9 min.", "r²SCAN relaxation (12 atoms, 324 k-points, spin-polarised, 8 steps): 18 s on 16 vCPUs (AMD EPYC).", "r²SCAN single point, 2 runs (6 atoms, 588 k-points, spin-polarised, light settings): 39 s to 2.5 min each on 4 vCPUs (Intel Xeon).", "r²SCAN single point with band energies (12 atoms, 512 k-points, bands at 155 k-points, spin-polarised): 20 s on 16 vCPUs (Intel Xeon).", "Together these used 80 vCPU-minutes."]}}